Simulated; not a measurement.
{"fragment": "SiH2Cl", "formula": "SiH2Cl", "covered_by": "Br*, 8 in the cell, or 6.5 a nm²", "face": "tetragonal MoSi₂(112)", "about": "Part of a network of reactions for the thermal atomic layer deposition of MoSi2 on itself. The slab was cut from the crystal at rev-vdW-DF2's lattice (a = 3.215, c = 7.867 Å), and is 8.3 Å thick, with its lowest 57% of atoms held and Si outermost. In rev-vdW-DF2 it had the lowest surface energy of 19 endings of 9 low-index faces that aren't polar, each in its smallest cell, at chemical potentials midway between those of the film's equilibria with its two neighbouring solids. In rev-vdW-DF2's tests of this slab with Cl, CO and an adatom, a finer k-mesh than the energies' moved an energy of adsorption by up to 0.02 eV (1.8%), a wider cell (where the site was the same) by 0.03 eV (2.3%), and more held layers by 0.09 eV (7.4%), where the percentages are of those energies' mean size. Its outer atoms shift off their symmetric places, in patterns that lie within 0.02 eV a cell of one another. The film is taken to be this form of the crystal, though it may grow in another, or be amorphous.", "method": "Plane-wave PAW DFT in our DFT code. rev-vdW-DF2 made the structures and vibrations, from starts that learned potentials proposed, and r²SCAN+rVV10, optB88-vdW and RPBE are single points on those structures. optB88-vdW is close kin to rev-vdW-DF2, so their agreement shows little. RPBE has no dispersion, so it binds large fragments too weakly, to the slab and to each other. A star marks what is adsorbed. Energies are electronic, with no zero-point energy unless they say so. PET-MAD ran with D3 dispersion. The slab is Mo24Si60, with its lowest 48 atoms held, in a cell of 1.24 nm² by 25 Å, with a dipole correction. Its k-mesh is 2×2 shifted for structures and 3×3 for energies, which are extrapolated from a Gaussian smearing of 0.2 eV. Each energy had a search for lower electronic states. rev-vdW-DF2's also tested for a magnet, and the other methods have spin only where it found one. In a bond or a structure the slab's atoms are marked (s) and the layer's (l), and z is from the slab's highest atom under the layer alone. Atoms count as bonded within 1.22 times the sum of their covalent radii plus 0.1 Å, and hollows of different stacking aren't told apart. Wavenumbers are with the slab held still, so by the reduced mass the stretch of a bond to one of its atoms is too low, by up to about half where that atom is much the lighter. The layer is held still too, so the stretch of a heavy atom's bond to one of its light atoms can be several times too low. The layer's copies are spectators, and whatever the equation names is added to them. Every structure has that same count, which stay whole on the slab but are arranged anew, and its energy is taken against the layer alone, as its own search arranged it, which needn't be the lowest way. What is added can squeeze the spectators into the rest of a small cell, which can cost more than on a wide face at this coverage. Only a metal atom that is added, bare or in a complex, may bond to spectators, and not if one of its ligands is their like. Any other bond to one counts as another species, and so as another step. Whether such a layer would form, or last at a process's temperature, isn't tested here.", "the_layer_alone_in_rev-vdW-DF2": {"copies_by_their_bonds": {"Br to 1 Si": 6, "Br to 1 Mo and 1 Si": 2}, "it_rebuilds_the_face": "It moves atoms of the slab by up to about 0.9 Å."}, "known_errors": ["Against 9 binding energies of H, O and small molecules on Ru, Rh and Ir, derived from measurements, the mean absolute error was 0.33 eV (29% of the mean size) in rev-vdW-DF2, 0.49 (43%) in r²SCAN+rVV10, 0.33 (29%) in optB88-vdW and 0.29 (25%) in RPBE. In rev-vdW-DF2, all of them were too strong. RPBE's error is mostly that of NH₃ and two alkanes, which it binds too weakly or not at all. In rev-vdW-DF2, 7 differences between them of over 0.2 eV (0.61 on average) were 25% off, and 100% had the right sign. So rev-vdW-DF2 missed our pass mark (0.2 eV and 25%, with differences under 50% off and 85% right in sign). Trends between faces are barely tested. No measured case had a halogen, a precursor or a large ligand, or was on Mo or a compound.", "That check is of clean faces. Among spectators only two values were checked, water's binding among O on Ru and CO's barrier to burning among O on Rh (with 0.44 of a layer, against the measured 0.5), and the mean absolute error was 0.18 eV (20% of the mean size) in rev-vdW-DF2, 0.33 (37%) in r²SCAN+rVV10, 0.18 (21%) in optB88-vdW and 0.27 (30%) in RPBE. These are too few for a pass.", "A lower arrangement may exist. A fragment that is no step's reactant has seldom had such a start.", "Of 161 random states and tops on covered faces, a search twice as long from another seed found one lower by over 0.1 eV for 29 (18%), by 1.12 eV at most, and only a higher one for 25. It found one for 1 of the 2 that had none.", "In 14 random cases with no spin in the narrower cells, VASP's r²SCAN+rVV10 gave the saddles' heights over their two ends within 0.008 eV of this program's on average (1.0% of their mean size), and 0.04 eV at worst."], "search": "The learned potential PET-MAD relaxed 124 starts, and then 64 changes to the lowest. Some were set aside, as it bonded to a spectator (24 starts); a spectator rose out of contact with the slab (8 starts); one of the slab's atoms left its site (4 starts); it broke up (1 start). Another learned potential relaxed the lowest again. DFT relaxed 4 of the proposed structures.", "reaction": "SiH4(g) + HCl(g) → SiH2Cl* + 1.5 H2(g)", "its_energy_eV": {"covered": {"rev-vdW-DF2": -0.84, "r²SCAN+rVV10": -0.93, "optB88-vdW": -0.93, "RPBE": 0.4, "range": "1.33 eV, 172% of their mean size (0.09 eV without RPBE)", "signs": "differ, but only by RPBE's"}, "clean": {"rev-vdW-DF2": -1.66, "r²SCAN+rVV10": -1.76, "optB88-vdW": -1.73, "RPBE": -1.16}}, "rise_from_the_clean_face_eV": {"rev-vdW-DF2": 0.81, "r²SCAN+rVV10": 0.83, "optB88-vdW": 0.8, "RPBE": 1.57, "range": "0.77 eV, 77% of their mean size (0.03 eV without RPBE)", "signs": "agree"}, "in_rev-vdW-DF2": {"bonded": "Si to 1 Si", "bonded_on_the_clean_face": "Si to 1 Si", "bonds_to_the_slab_Å": {"Si1–Si(s)": [2.37]}, "own_bonds_Å": {"Si1–H2": 1.49, "Si1–H3": 1.49, "Si1–Cl4": 2.08}, "bader_charge_e": 0.02, "bader_charges_e": {"Si1": 2.03, "H2": -0.63, "H3": -0.63, "Cl4": -0.75}, "work_function_eV": {"the_layer_alone": 5.46, "with_it": 5.23}, "wavenumbers_cm-1": "60 91 104 118 285 445 492 666 743 877 2144 2194", "to_the_nearest_spectators_Å": ["H2–Br(l) 3.00", "Si1–Br(l) 3.49", "Cl4–Br(l) 3.51"], "structure_Å": "Si1 0.00 0.00 2.31; H2 -0.66 -1.01 3.17; H3 -0.34 1.39 2.72; Cl4 2.05 -0.28 2.58; Si(s) -0.21 -0.21 -0.04; Br(l) -2.00 -3.60 2.41; Br(l) -3.49 0.01 2.25; Br(l) 2.81 3.13 2.19"}, "doubts": ["Some of these results are doubtful; see the notes after them."], "notes_on_the_results": {"doubts": ["SiH2Cl*, with the layer, moves an atom of the slab by about 1.09 Å, so it doesn't simply lie on the face as that was cut.", "In rev-vdW-DF2 1 of 5 starts of SiH2Cl* on the clean face didn't stay as they were. The lowest of those became SiHCl* + H*, 0.42 eV below the given state, which may be short-lived."]}, "run_times": ["a search for a fragment's layers with the learned potential PET-MAD (102 atoms): 2,178 s on 16 vCPUs (AMD EPYC).", "anneals by molecular dynamics, and relaxations with a learned potential, and not DFT (92 atoms): 84 s on one shared H100.", "relaxations with a learned potential, and not DFT, 2 runs (92 to 96 atoms): 2 s each on one shared H100.", "rev-vdW-DF2 relaxation of a slab in our DFT code, 9 runs (92 to 96 atoms): 53 to 115 s each on 16 vCPUs (AMD EPYC).", "rev-vdW-DF2 single point on a slab in our DFT code, with a search for lower electronic states, 3 runs (92 to 96 atoms): 25 to 243 s each on 16 vCPUs (AMD EPYC).", "a search for a fragment's poses with the learned potential PET-MAD (88 atoms): 205 s on 16 vCPUs (AMD EPYC).", "a search for a fragment's poses among spectators with the learned potential PET-MAD (96 atoms): 626 s on 16 vCPUs (AMD EPYC).", "r²SCAN+rVV10 single point on a slab in our DFT code, with a search for lower electronic states, 2 runs (92 to 96 atoms): 128 to 156 s each on 16 vCPUs (AMD EPYC, Intel Xeon).", "optB88-vdW single point on a slab in our DFT code, with a search for lower electronic states, 2 runs (92 to 96 atoms): 37 to 49 s each on 16 vCPUs (AMD EPYC).", "RPBE single point on a slab in our DFT code, with a search for lower electronic states, 2 runs (92 to 96 atoms): 37 to 65 s each on 16 vCPUs (AMD EPYC, Intel Xeon).", "rev-vdW-DF2 force constants of an adsorbate by finite differences in our DFT code (96 atoms): 308 s on 16 vCPUs (AMD EPYC)."]}